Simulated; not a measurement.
{"formula": "Ba3Zn2NpO9", "space_group": "P-3m1", "property": "plasma frequency and Fermi velocity", "method": {"name": "r²SCAN", "program": "The DFT code and BoltzTraP2 26.3.1", "known_error": "In our tests on 28 metals, its plasma frequencies missed the measured ones by 13% in the median and were mostly too high, most of all in the magnets Fe and FeSn, at 1.7 and 2.6 times the measured."}, "notes": ["BoltzTraP2 interpolated the bands from 724 irreducible k-points. The sums over the Fermi surface are at 300 K, without spin–orbit coupling. The plasma frequency is Drude's, unscreened. All electrons are taken to have one mean free path λ, which isn't calculated. Correlations that make electrons heavier are left out.", "In reality an actinide's 5f bands are much changed by spin–orbit coupling and by correlation, which are left out, so these figures are only a rough guide wherever those bands reach the Fermi level.", "These are the figures of the magnetic order that is given, and can change much with that order.", "The remaining notes are on the crystal's structure and ground state.", "Without a U, r²SCAN can turn an insulating oxide or halide with moments into a metal.", "r²SCAN can give a metal moments that are too large, or that the real one lacks, and can choose the wrong order."], "caution": "Some of these results are doubtful; see the notes after them.", "structure": {"cell": {"a": 5.807, "c": 7.307}, "sites": [["Ba", "1a", 0, 0, 0], ["Ba", "2d", "1/3", "2/3", 0.3029], ["Zn", "2d", "1/3", "2/3", 0.8483], ["Np", "1b", 0, 0, 0.5], ["O", "3e", 0.5, 0, 0], ["O", "6i", 0.1629, 0.8371, 0.6602]], "relaxed_in": "r²SCAN", "starting_structure": "a calculated one from the Alexandria database"}, "values": {"plasma_frequency_eV": 1.08, "rms_fermi_velocity_1e5_m_per_s": 2.21, "resistivity_times_mean_free_path_1e-16_ohm_m2": 116, "lowest_plasma_frequency_eV": 0.13, "highest_plasma_frequency_eV": 1.32, "resistivity_times_mean_free_path_along_best_axis_1e-16_ohm_m2": 78.2, "resistivity_times_mean_free_path_along_worst_axis_1e-16_ohm_m2": null, "spin_polarisation_of_current_percent": -100}, "ground_state": {"method": "r²SCAN", "program": "dft", "energy_above_hull_meV_per_atom": 74, "magnetic_order": "ferromagnetic", "kind_of_order_is_decided_in_this_method": false}, "notes_on_the_results": {"notes": ["The plasma frequency is 1.32 eV in the ab plane and 0.13 along c, with a root mean square of 1.08.", "The resistivity times λ is 78.2 × 10⁻¹⁶ Ω m² in the ab plane and 3800 along c, with a harmonic mean of 116. A product of over 999 isn't given as a value, since it is only rough, and the k-mesh's noise can make it far too low.", "The mean plasma frequency is 0.00 eV for the majority spin and 1.08 eV for the minority spin, which add in squares. In these sums the two spins have 0.00 and 0.13 states per eV and atom. With one relaxation time, the current's spin polarisation is 100%, in favour of the minority spin.", "A plasma frequency under 0.2 eV may be mostly the k-mesh's noise.", "In this method it has few carriers, whose number rests on a slight overlap of the bands, so these figures are only rough.", "The remaining notes are on the crystal's structure and ground state.", "The magnetic order is undecided, since the lowest states are too close to rank with confidence.", "Spin–orbit coupling takes the ground state's density of states at the Fermi level from 0.13 to 0.19 per eV per atom."]}, "run_times": {"this_property": ["r²SCAN single point with band energies, 8 runs (15 atoms, 486 k-points, spin-polarised): from 37 s (bands at 55 k-points) to 2.1 min (bands at 320 k-points) on 16 vCPUs (Intel Xeon), summing to 9.7 min.", "BoltzTraP2, band interpolation and Boltzmann transport, 4 runs (15 atoms, 7 bands): from 4 s (55 irreducible k-points) to 8 s (724 irreducible k-points) on 4 vCPUs (AMD EPYC), summing to 22 s.", "Together these used 2.6 vCPU-hours."]}}